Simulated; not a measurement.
{"formula": "La3PdGa3Ge2", "space_group": "P-62m", "property": "relaxed structure and formation energy", "method": {"name": "r²SCAN", "program": "dft", "known_error": "On alloys and other crystals with few anions or none in our tests, it missed measured formation enthalpies by 0.05 eV per atom and volumes by 1.5% on average. Its competing phases and elements may have used any of our builds. Put on one zero, their energies agreed within 0.13 meV per atom in nine of ten, but about one magnetic run in fifty ended in another state."}, "notes": ["A learned potential took the relaxation's first steps, and DFT finished it. No distortion of lower symmetry was looked for, except any that an order of spins or orbitals brings, so the crystal may be unstable against one.", "The hull is built from a list of measured and predicted phases of these elements, in the same method. Most of those were relaxed by a learned potential and then loosely by DFT, which in a few left the potential's cell as it was.", "In our tests the cohesive energies of 22 transition metals missed by 0.4 eV per atom on average, and a compound carries its elements' errors in proportion.", "The states at the Fermi level are averaged over about 0.1 eV.", "Our list of phases has no other structure of this formula, so none was compared."], "values": {"formation_energy_eV_per_atom": -0.815, "energy_above_hull_meV_per_atom": 91, "cohesive_energy_eV_per_atom": 4.39, "band_gap_eV": 0.0, "states_at_fermi_level_per_eV_per_atom": 0.4, "unenhanced_sommerfeld_coefficient_mJ_per_K2_per_mol_of_atoms": 0.94, "density_g_per_cm3": 7.11, "volume_Å3_per_atom": 22.79, "magnetic_order": "none", "dimensions_of_bonding": 3, "is_polar": false, "nearest_neighbours_Å": {"Pd–Ga": 2.75, "Ga–Ge": 2.93, "La–Pd": 2.99}, "neighbours": {"La": "1 Pd at 2.99 Å, 4 Ge at 3.13 Å, 6 Ga (4 at 3.41 and 2 at 3.48 Å) and 4 La at 3.84 Å", "Pd": "6 Ga at 2.75 Å and 3 La at 2.99 Å", "Ga": "2 Pd at 2.75 Å, 2 Ga at 2.84 Å, 2 Ge at 2.93 Å and 6 La (4 at 3.41 and 2 at 3.48 Å)", "Ge": "3 Ga at 2.93 Å and 6 La at 3.13 Å"}, "lowest_mixture_of_other_formulas": [{"formula": "La2Ga3Ge", "space_group": "Pmm2", "share_of_atoms": 0.667, "formation_energy_eV_per_atom": -0.85, "structure_is_from": "Alexandria"}, {"formula": "LaPdGe", "space_group": "Pnma", "share_of_atoms": 0.333, "formation_energy_eV_per_atom": -1.019, "structure_is_by_analogy": true}], "energy_above_that_mixture_meV_per_atom": 91}, "structure": {"cell": {"a": 7.329, "c": 4.409}, "sites": [["La", "3f", 0.4087, 0, 0], ["Pd", "1a", 0, 0, 0], ["Ga", "3g", 0.7763, 0, 0.5], ["Ge", "2d", "1/3", "2/3", 0.5]], "relaxed_in": "r²SCAN", "before_relaxation": {"source": "a calculated one from the Alexandria database", "space_group": "P-62m", "cell": {"a": 7.346, "c": 4.426}, "sites": [["La", "3f", 0.4087, 0, 0], ["Pd", "1a", 0, 0, 0], ["Ga", "3g", 0.7725, 0, 0.5], ["Ge", "2d", "1/3", "2/3", 0.5]]}}, "notes_on_the_results": {"notes": ["The formation energy is relative to double hcp La, fcc Pd (ferromagnetic in r²SCAN, unlike the real metal; the moments lower that metal by about 10 meV per Pd atom), α-Ga and diamond Ge.", "No lower state came from starting with parallel spins."]}, "run_times": {"relaxation_and_ground_state": ["The learned potential PET-MAD, first guess at the structure, which DFT may not use (9 atoms): 9 s on 4 vCPUs (AMD EPYC).", "r²SCAN single point, 5 runs (9 atoms): from 11 s (200 k-points, light settings) to 22 s (539 k-points) on 4 vCPUs (AMD EPYC), summing to 92 s.", "r²SCAN relaxation (9 atoms, 225 k-points, 5 steps): 24 s on 4 vCPUs (AMD EPYC).", "r²SCAN single point with band energies (9 atoms, 243 k-points, bands at 116 k-points): 12 s on 16 vCPUs (AMD EPYC).", "Together these used 12 vCPU-minutes."]}}